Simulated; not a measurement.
{"formula": "Rb3Ce3TiS8", "space_group": "R-3m", "property": "a calculation that gave no result", "of": {"calculation": "magnetocrystalline anisotropy", "settings": {"functional": "r2SCAN", "self-consistent": false}}, "method": {"name": "magnetocrystalline anisotropy, for the crystal as relaxed in r²SCAN+rVV10", "program": "dft"}, "notes": ["The remaining notes are on the crystal's structure and ground state.", "r²SCAN leaves the 4f electron of trivalent Ce at the Fermi level, which can make an insulator a metal. A partly filled 4f shell has several states in r²SCAN, and a calculation can end in one that is up to 0.1 eV per atom above the lowest.", "r²SCAN+rVV10 can give a metal moments that are too large, or that the real one lacks, and can choose the wrong order."], "caution": "The crystal's structure or ground state is in some doubt; see the notes after the results.", "structure": {"cell": {"a": 8.129, "c": 23.156}, "sites": [["Rb", "9d", 0.5, 0, 0.5], ["Ce", "9e", 0.5, 0, 0], ["Ti", "3a", 0, 0, 0], ["S", "6c", 0, 0, 0.2662], ["S", "18h", 0.1489, 0.8511, 0.0604]], "relaxed_in": "r²SCAN+rVV10", "starting_structure": "a calculated one from the Alexandria database"}, "ground_state": {"method": "r²SCAN+rVV10", "program": "dft", "energy_above_hull_meV_per_atom": 67, "magnetic_order": "ferromagnetic", "kind_of_order_is_decided_in_this_method": false}, "notes_on_the_results": {"notes": ["The anisotropy is not settled, since the spins' response to spin–orbit coupling could not be solved.", "The remaining notes are on the crystal's structure and ground state.", "The magnetic order is undecided, since the lowest states are too close to rank with confidence.", "The magnetic order is in doubt, since the runs that ranked the orders may have filled the orbitals differently.", "The Ti ions lie on a symmetry axis and, by a rough count from the net moment, may have their d level partly filled, and no run started from a Jahn–Teller distortion that alternates from ion to ion. So r²SCAN+rVV10 could have missed a gap that needs such a distortion, or an order of the orbitals or charges."]}, "run_times": {"this_calculation": ["r²SCAN single point with force-theorem magnetic anisotropy, stopped by an error (15 atoms, 108 k-points, spin-polarised): 1.8 min on 16 vCPUs (AMD EPYC)."]}}